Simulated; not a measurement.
{"formula": "BaBAsS4", "space_group": "Pnma", "property": "relaxed structure and formation energy", "method": {"name": "r²SCAN+rVV10", "program": "dft", "known_error": "On compounds with a large volume per atom in our tests, it missed measured formation enthalpies by 0.06 eV per atom and volumes by 1.7% on average. Its competing phases and elements may have used any of our builds. Put on one zero, their energies agreed within 0.13 meV per atom in nine of ten, but about one magnetic run in fifty ended in another state."}, "notes": ["A learned potential took the relaxation's first steps, and DFT finished it. No distortion of lower symmetry was looked for, except any that an order of spins or orbitals brings, so the crystal may be unstable against one.", "The hull is built from a list of measured and predicted phases of these elements, in the same method. Most of those were relaxed by a learned potential and then loosely by DFT, which in a few left the potential's cell as it was.", "A label such as S1 counts that element's sites, in the structure's order.", "Our list of phases has no other structure of this formula, so none was compared.", "The gap in r²SCAN+rVV10 is typically 20 to 30% too narrow, by our tests."], "structure": {"cell": {"a": 9.589, "b": 6.13, "c": 11.722}, "sites": [["Ba", "4c", 0.0233, 0.25, 0.1697], ["B", "4c", 0.3095, 0.25, 0.955], ["As", "4c", 0.1967, 0.25, 0.524], ["S", "4c", 0.3416, 0.25, 0.1034], ["S", "4c", 0.4139, 0.25, 0.5872], ["S", "8d", 0.214, 0.5002, 0.3731]], "relaxed_in": "r²SCAN+rVV10", "before_relaxation": {"source": "a guess, made by putting other elements into another crystal's structure, and relaxing or resizing it with learned potentials", "space_group": "Pnma", "cell": {"a": 9.824, "b": 6.16, "c": 11.861}, "sites": [["Ba", "4c", 0.0276, 0.25, 0.169], ["B", "4c", 0.3094, 0.25, 0.956], ["As", "4c", 0.2006, 0.25, 0.5202], ["S", "4c", 0.3429, 0.25, 0.1023], ["S", "4c", 0.4125, 0.25, 0.5846], ["S", "8d", 0.2169, 0.5029, 0.3738]]}}, "values": {"formation_energy_eV_per_atom": -1.038, "energy_above_hull_meV_per_atom": 0, "cohesive_energy_eV_per_atom": 4.45, "band_gap_eV": 2.66, "gap_is_direct": false, "least_direct_gap_eV": 2.72, "density_g_per_cm3": 3.39, "volume_Å3_per_atom": 24.61, "magnetic_order": "none", "dimensions_of_bonding": 3, "is_polar": false, "nearest_neighbours_Å": {"B–S": 1.77, "As–S": 2.21, "Ba–S": 3.15}, "neighbours": {"Ba": "9 S at 3.15 to 3.38 Å", "B": "3 S (1 at 1.77 and 2 at 1.82 Å)", "As": "3 S (1 at 2.21 and 2 at 2.35 Å) [distorted AsS₃ trigonal pyramid]", "S1": "1 B at 1.77 Å and 2 Ba at 3.15 and 3.18 Å", "S2": "1 As at 2.21 Å and 3 Ba (1 at 3.19 and 2 at 3.27 Å)", "S3": "1 B at 1.82 Å, 1 As at 2.35 Å (B–S–As 98°) and 2 Ba at 3.37 and 3.38 Å"}, "shortest_distances_of_other_pairs_Å": {"Ba–B": 3.72}, "lowest_mixture_of_other_formulas": [{"formula": "BaAs2S4", "space_group": "P2_1/c", "share_of_atoms": 0.5, "formation_energy_eV_per_atom": -0.904, "structure_is_by_analogy": true}, {"formula": "BaB2S4", "space_group": "Cc", "share_of_atoms": 0.5, "formation_energy_eV_per_atom": -1.165, "structure_is_from": "the Materials Project"}], "energy_above_that_mixture_meV_per_atom": -4}, "notes_on_the_results": {"notes": ["Through its 9 S, Ba shares faces with 2 Ba and 1 As, edges with 2 Ba and 1 As, and corners with 2 Ba, 6 B and 2 As. Through its 3 S, B shares corners with 6 Ba and 2 As. Through its 3 S, As shares a face with 1 Ba, an edge with 1 Ba, and corners with 2 Ba and 2 B.", "The formation energy is relative to bcc Ba, α-rhombohedral B, grey As and orthorhombic S₈.", "The relaxed crystal is itself among the listed phases, one built by analogy with a form of BaSbBS₄.", "No moments survive from a start with parallel spins.", "The band gap is indirect, from Γ to the zone-boundary point k = (0.5, 0, 0). The least direct gap lies at a point near k = (0.39, 0, 0). Here k is in the reciprocal axes of the conventional cell."]}, "run_times": {"relaxation_and_ground_state": ["The learned potential PET-MAD, first guess at the structure, which DFT may not use (28 atoms): 11 s on 4 vCPUs (Intel Xeon).", "r²SCAN+rVV10 single point, 2 runs (28 atoms): 12 s (16 k-points, spin-polarised) and 12 s (60 k-points) on 16 vCPUs (AMD EPYC).", "r²SCAN+rVV10 relaxation (28 atoms, 16 k-points, 8 steps): 32 s on 16 vCPUs (AMD EPYC).", "r²SCAN+rVV10 single point with band energies, 4 runs (28 atoms, 16 k-points): from 9 s (bands at 4 k-points) to 29 s (bands at 30 k-points) on 16 vCPUs (AMD EPYC), summing to 73 s.", "Together these used 35 vCPU-minutes."]}}